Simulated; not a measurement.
{"formula": "Ca6Au5Sb", "space_group": "Immm", "property": "plasma frequency and Fermi velocity", "method": {"name": "r²SCAN", "program": "The DFT code and BoltzTraP2 26.3.1", "known_error": "In our tests on 28 metals, its plasma frequencies missed the measured ones by 13% in the median and were mostly too high, most of all in the magnets Fe and FeSn, at 1.7 and 2.6 times the measured."}, "notes": ["BoltzTraP2 interpolated the bands from 6084 irreducible k-points. The sums over the Fermi surface are at 300 K, without spin–orbit coupling. The plasma frequency is Drude's, unscreened. All electrons are taken to have one mean free path λ, which isn't calculated. Correlations that make electrons heavier are left out."], "values": {"plasma_frequency_eV": 3.91, "rms_fermi_velocity_1e5_m_per_s": 5.65, "resistivity_times_mean_free_path_1e-16_ohm_m2": 19.8, "lowest_plasma_frequency_eV": 3.17, "highest_plasma_frequency_eV": 4.45, "resistivity_times_mean_free_path_along_best_axis_1e-16_ohm_m2": 15.9, "resistivity_times_mean_free_path_along_worst_axis_1e-16_ohm_m2": 28.8}, "structure": {"cell": {"a": 5.106, "b": 7.378, "c": 15.549}, "sites": [["Ca", "4g", 0, 0.243, 0], ["Ca", "8l", 0, 0.2526, 0.3312], ["Au", "2b", 0, 0.5, 0.5], ["Au", "4i", 0, 0, 0.1648], ["Au", "4j", 0.5, 0, 0.327], ["Sb", "2c", 0.5, 0.5, 0]], "relaxed_in": "r²SCAN", "starting_structure": "a calculated one from the Alexandria database"}, "ground_state": {"method": "r²SCAN", "program": "dft", "energy_above_hull_meV_per_atom": 53, "magnetic_order": "none"}, "notes_on_the_results": {"notes": ["The plasma frequency is 4.45 eV along b, 4.01 along a and 3.17 along c, with a root mean square of 3.91. On their own k-mesh, these sums have 0.45 states per eV and atom at the Fermi level.", "The resistivity times λ is 15.9 × 10⁻¹⁶ Ω m² along b, 18.5 along a and 28.8 along c, with a harmonic mean of 19.8."]}, "run_times": {"this_property": ["r²SCAN single point with band energies, 17 runs (12 atoms, 160 k-points): from 11 s (bands at 50 k-points) to 61 s (bands at 1,118 k-points) on 16 vCPUs (AMD EPYC), summing to 11 min.", "BoltzTraP2, band interpolation and Boltzmann transport, 5 runs (12 atoms, 6 bands): from 5 s (50 irreducible k-points) to 40 s (2,236 irreducible k-points) on 4 vCPUs (AMD EPYC), summing to 80 s.", "BoltzTraP2, band interpolation and Boltzmann transport (12 atoms, 6 bands, 6,084 irreducible k-points): 2.1 min on 32 vCPUs (AMD EPYC).", "Together these used 4.2 vCPU-hours."]}}